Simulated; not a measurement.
{"formula": "SbF5", "space_group": "C2/c", "property": "refractive index and optical absorption", "method": {"name": "r²SCAN+rVV10 by independent particles, moved to HSE06's gap, without excitons, local fields, phonons or spin–orbit coupling", "program": "dft", "known_error": "In our tests on 54 crystals with direct gaps over 1.2 eV, it missed the refractive index measured below the gap by 3% on average, while Abbe numbers were about a quarter too high, and absorption near the edge was often only half the measured."}, "notes": ["Local fields would lower the index and the absorption most for light polarised perpendicular to its chains. If p, d or f levels of Sb form a band edge, spin–orbit coupling mixes them, which can brighten a weak or forbidden transition, though not one that parity forbids, and can shrink the spread between polarisations.", "The onsets rest on HSE06's gap, which is too narrow in such halides, and leave out excitons, which lower a real edge and so take back part of that error. In our tests on five, that gap lay from 1.5 eV under the measured edge of absorption to 0.3 above it.", "The remaining notes are on the crystal's structure and ground state.", "The gap of a halide in r²SCAN+rVV10 is typically 25 to 35% too narrow, by our tests."], "values": {"refractive_index_at_long_wavelengths": 1.48, "electronic_permittivity": 2.18, "refractive_index_at_589_nm": 1.48, "refractive_index_at_589_nm_by_polarisation": {"at 45° from c": 1.47, "along b": 1.49, "at 29° from a": 1.5}, "birefringence_at_long_wavelengths": 0.029, "birefringence_at_589_nm": 0.031, "abbe_number": 72, "onset_of_direct_absorption_at_1_per_μm_eV": 6.8, "onset_above_band_gap_eV": 0.47, "onset_of_direct_absorption_at_10_per_μm_eV": 7.17, "direct_absorption_at_589_nm_per_μm": 0, "efficiency_of_an_ideal_solar_cell_0.5_μm_thick_by_direct_absorption_percent": 0.0}, "structure": {"cell": {"a": 5.103, "b": 9.322, "c": 7.251, "beta": 106.2}, "sites": [["Sb", "4c", 0.25, 0.25, 0], ["F", "4e", 0, 0.6739, 0.25], ["F", "8f", 0.039, 0.1511, 0.4509], ["F", "8f", 0.1766, 0.4072, 0.1342]], "relaxed_in": "r²SCAN+rVV10", "starting_structure": "a calculated one from the Alexandria database"}, "ground_state": {"method": "r²SCAN+rVV10", "program": "dft", "energy_above_hull_meV_per_atom": 10, "magnetic_order": "none"}, "notes_on_the_results": {"notes": ["Every transition is moved up by 1.52 eV, which makes the least direct gap 6.34 eV, as in HSE06. That is also its band gap, to within 0.02 eV.", "The transition across r²SCAN+rVV10's least direct gap, at Γ, is forbidden or nearly so: its Kane energy 2|p|²/m is under 0.01 eV. The first transition at that point whose mean Kane energy is 1 eV or more lies 0.46 eV higher.", "Direct absorption that is under 1 per μm, but can still matter in a thick piece, begins at the least direct gap of 6.34 eV.", "Some polarisation reaches 1 per μm at 6.76 eV, and at 7.01 eV all of them do, a spread of 0.25 eV. The first polarisation lies at 34° from a and the last at 42° from c, 82° apart.", "Up to 13 eV, the mean ε₂, smoothed by 0.1 eV, has peaks of 1.0 at 9.0 eV and 1.8 at 11.9 eV.", "The remaining notes are on the crystal's structure and ground state.", "The crystal's relaxation began in space group P2_1/c with 24 atoms in the primitive cell, and ended within 0.03 Å of the higher symmetry of space group C2/c.", "The crystal lies 10 meV per atom above another structure of this formula, one built by analogy with a form of BiF₅, in space group I4/m."]}, "run_times": {"this_property": ["HSE06 single point with band energies (12 atoms, 45 k-points, bands at 6 k-points): 16 s on 16 vCPUs (AMD EPYC).", "r²SCAN+rVV10 single point with independent-particle optics (12 atoms, 96 k-points, 24-point k-mesh for the optics, 87 bands, k·p interpolation between the k-points): 43 s on 4 vCPUs (AMD EPYC).", "r²SCAN+rVV10 single point with independent-particle optics (12 atoms, 96 k-points, 1 k-point for the optics, 24 empty bands): 21 s on 4 vCPUs (AMD EPYC).", "Together these used 8.5 vCPU-minutes."]}}